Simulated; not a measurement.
{"formula": "Na2Li2NpO4", "space_group": "C2/m", "property": "relaxed structure and formation energy", "method": {"name": "r²SCAN+U (U = 1 eV on Np)", "program": "dft", "known_error": "On 18 oxides and halides of Np and Pu in our tests, each left out of the fit of its elements' energies, it missed measured formation enthalpies by 0.04 eV per atom on average, but, partly against estimated enthalpies, it put some halides 0.05 to 0.27 too low."}, "notes": ["A learned potential took the relaxation's first steps, and DFT finished it. No distortion of lower symmetry was looked for, except any that an order of spins or orbitals brings, so the crystal may be unstable against one.", "The values with spin–orbit coupling rest on a further run, with no atom moved and the spins started along c. All the others leave it out.", "The hull is built from a list of measured and predicted phases of these elements, in the same method. Most of those were relaxed by a learned potential and then loosely by DFT, which in a few left the potential's cell as it was.", "The energies of the metals with a U, and of O₂, F₂ and Cl₂, each have a shift that is fitted to measured formation enthalpies.", "A label such as O1 counts that element's sites, in the structure's order.", "The formation energy is relative to bcc Na, bcc Li, Np's fitted energy and O₂'s fitted energy.", "Our list of phases has no other structure of this formula, so none was compared.", "The moments on neptunium are the spins alone, without the orbital moment, which opposes the spin and is usually as large or larger. The real moments on neptunium, and their order, may be quite different, or they may vanish.", "Neptunium has no stable isotope, so this crystal is radioactive.", "Its gap is called direct or indirect in the zone of the magnetic cell, which is twice as large as the crystal's primitive cell and folds its bands.", "The formation energy isn't corrected for spin–orbit coupling.", "In our tests on NpO₂ and PuO₂, the gap in r²SCAN+U was 0.9 to 1.4 eV too narrow (against the measured gaps in McCleskey et al., J. Appl. Phys. 113, 013515, 2013).", "With spin–orbit coupling a gap in r²SCAN+U is usually too narrow, so it needn't be nearer the real one than the gap without.", "r²SCAN+U can choose the wrong magnetic order, or give one to a crystal that really has none."], "caution": "Some of these results are doubtful; see the notes after them.", "structure": {"cell": {"a": 11.121, "b": 3.416, "c": 7.978, "beta": 127.6}, "sites": [["Na", "4i", 0.1732, 0, 0.7783], ["Li", "4i", 0.3428, 0, 0.6126], ["Np", "2a", 0, 0, 0], ["O", "4i", 0.2208, 0, 0.3133], ["O", "4i", 0.4359, 0, 0.1242]], "relaxed_in": "r²SCAN+U (U = 1 eV on Np)", "before_relaxation": {"source": "a calculated one from the Alexandria database", "space_group": "C2/m", "cell": {"a": 11.289, "b": 3.416, "c": 8.001, "beta": 127.57}, "sites": [["Na", "4i", 0.1759, 0, 0.7824], ["Li", "4i", 0.3451, 0, 0.6149], ["Np", "2a", 0, 0, 0], ["O", "4i", 0.2169, 0, 0.3085], ["O", "4i", 0.437, 0, 0.1233]]}}, "values": {"formation_energy_eV_per_atom": -2.426, "energy_above_hull_meV_per_atom": 35, "band_gap_eV": 2.22, "gap_is_direct": true, "least_direct_gap_eV": 2.22, "density_g_per_cm3": 4.99, "volume_Å3_per_atom": 13.34, "magnetic_order": "antiferromagnetic", "kind_of_order_is_decided_in_this_method": true, "net_moment_μB_per_formula_unit": 0.0, "band_gap_with_spin_orbit_eV": 1.97, "dimensions_of_bonding": 3, "is_polar": false, "nearest_neighbours_Å": {"Li–O": 1.89, "Np–O": 2.19, "Na–O": 2.43}, "neighbours": {"Na": "5 O (2 at 2.43, 2 at 2.48 and 1 at 2.51 Å) [NaO₅ square pyramid]", "Li": "4 O (1 at 1.89, 1 at 2.04 and 2 at 2.07 Å) [LiO₄, with angles of 97, 105, 111 and 142°]", "Np": "6 O (2 at 2.19 and 4 at 2.30 Å) [NpO₆ octahedron, angles 84 to 96°]", "O1": "3 Li (1 at 1.89 and 2 at 2.07 Å), 1 Np at 2.19 Å and 2 Na at 2.43 Å", "O2": "1 Li at 2.04 Å, 2 Np at 2.30 Å and 3 Na (2 at 2.48 and 1 at 2.51 Å)"}, "shortest_distances_of_other_pairs_Å": {"Li–Li": 2.42, "Na–Li": 2.89, "Li–Np": 2.99, "Na–Na": 3.31, "Na–Np": 3.32, "Np–Np": 3.42}, "lowest_mixture_of_other_formulas": [{"formula": "Na2NpO3", "space_group": "C2/m", "share_of_atoms": 0.667, "formation_energy_eV_per_atom": -2.675, "structure_is_from": "Alexandria"}, {"formula": "Li2O", "space_group": "Fm-3m", "share_of_atoms": 0.333, "formation_energy_eV_per_atom": -2.031, "structure_is_from": "the Materials Project"}], "energy_above_that_mixture_meV_per_atom": 35}, "notes_on_the_results": {"notes": ["Through its 5 O, Na shares edges with 4 Na, 1 Li and 3 Np, and corners with 7 Li and 2 Np. Through its 4 O, Li shares edges with 1 Na, 2 Li and 2 Np, and corners with 7 Na, 2 Li (Li–O–Li 111°) and 1 Np. Through its 6 O, Np shares edges with 6 Na, 4 Li and 2 Np, and corners with 4 Na and 2 Li.", "Occupations of the f shells' natural orbitals, out of 1 for each spin, with U = 1 eV on Np: Np, majority 1.00 × 2, 0.99, 0.18, 0.13, 0.11, 0.00 and minority 0.14, 0.10, 0.09, 0.04 × 2, 0.03, 0.00. These 5f orbitals are found without spin–orbit coupling, which would mix them, so the real states are combinations of them.", "The electrons with a U may settle in several states, and this is the lowest that a search found in this cell."]}, "run_times": {"relaxation_and_ground_state": ["The learned potential PET-OMat, first guess at the structure, which DFT may not use (9 atoms): 7 s on 4 vCPUs (AMD EPYC).", "r²SCAN+U single point, 11 runs: from 7 s (9 atoms, 60 k-points, light settings) to 72 s (9 atoms, 81 k-points, spin-polarised) on 4 vCPUs (Intel Xeon), summing to 3.8 min.", "r²SCAN+U single point, 7 runs (spin-polarised): from 5 s (18 atoms, 36 k-points, light settings) to 79 s (18 atoms, 192 k-points) on 16 vCPUs, summing to 3.6 min.", "r²SCAN+U search for the lowest filling of the orbitals, 2 runs (spin-polarised, light settings): 33 s (18 atoms, 18 k-points) and 80 s (9 atoms, 24 k-points) on 4 vCPUs (Intel Xeon).", "r²SCAN+U relaxation (9 atoms, 81 k-points, spin-polarised, 7 steps): 57 s on 16 vCPUs (Intel Xeon).", "r²SCAN+U single point with band energies, 3 runs (18 atoms, spin-polarised): from 12 s (36 k-points, bands at 12 k-points) to 1.7 min (192 k-points, bands at 154 k-points) on 16 vCPUs, summing to 2.9 min.", "r²SCAN+U+SOC single point with band energies, 2 runs (18 atoms, 36 k-points): 2.0 min (bands at 12 k-points) and 6.2 min (with a search for the band edges over many further k-points) on 16 vCPUs (Intel Xeon).", "Together these used 4.6 vCPU-hours."]}}